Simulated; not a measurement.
{"formula": "CsRbFe2Cl8", "space_group": "C2/m", "property": "magnetic ordering temperature, exchange couplings and magnons", "method": {"name": "r²SCAN+U+rVV10 (U = 2.5 eV on Fe) fit to collinear orders' energies, with a classical Monte Carlo", "program": "The DFT code and UppASD 6.0.2", "known_error": "On oxides and fluorides with a U it was mostly too low, and came within a quarter of the measured ordering temperature for 7 of 9 in our first test but only 1 of 11 in a second, where it gave 0.1 to 2 times the measured one, and it was far too high for a ferromagnetic iodide."}, "notes": ["These values belong to the calculated collinear order, which may well not be the real one, and another order would have others.", "The couplings are from the energies of collinear orders, with the relaxed crystal held. 19 runs were made, in cells of up to 24 atoms. The k-meshes have 15 to 30 points.", "The model leaves out anisotropy, which can hold a collinear order against a small gain.", "The Curie–Weiss temperature is much rougher than an ordering temperature, and can have the wrong sign where couplings compete.", "A coupling's neighbours are the number of such pairs that an atom of its first site has, on average.", "With the same couplings, quantum spins S would have mean-field and Curie–Weiss temperatures (S + 1)/S times as large as these classical ones.", "With a U the couplings and magnons may still be too strong. Classical spins order too low, which can hide that in the temperature.", "The remaining notes are on the crystal's structure and ground state.", "In our tests on five chlorides and bromides, the gap in r²SCAN with a U was up to 1.5 eV too narrow.", "r²SCAN+U+rVV10 can choose the wrong magnetic order, or give one to a crystal that really has none."], "caution": "Some of these results are doubtful; see the notes after them.", "values": {"neel_temperature_K": null, "mean_field_temperature_K": null, "curie_weiss_temperature_K": -2.1, "model_keeps_the_order": false, "magnon_bandwidth_meV": null, "mean_spins_with_what_they_induce_μB": {"Fe": 5.0}, "chief_couplings": [{"pair": "Fe–Fe", "distance_Å": 5.41, "neighbours": 1, "spins": "parallel", "J_meV": 0.37}, {"pair": "Fe–Fe", "distance_Å": 5.7, "neighbours": 1, "spins": "parallel", "J_meV": 0.34}, {"pair": "Fe–Fe", "distance_Å": 6.14, "neighbours": 4, "spins": "half opposed", "J_meV": 0.3}, {"pair": "Fe–Fe", "distance_Å": 7.14, "neighbours": 2, "spins": "opposed", "J_meV": -0.99}, {"pair": "Fe–Fe", "distance_Å": 7.45, "neighbours": 2, "spins": "half opposed", "J_meV": -0.09}, {"pair": "Fe–Fe", "distance_Å": 7.92, "neighbours": 2, "spins": "half opposed", "J_meV": -0.07}, {"pair": "Fe–Fe", "distance_Å": 8.96, "neighbours": 2, "spins": "opposed", "J_meV": -0.03}, {"pair": "Fe–Fe", "distance_Å": 9.14, "neighbours": 2, "spins": "opposed", "J_meV": -0.04}]}, "structure": {"cell": {"a": 9.98, "b": 7.14, "c": 10.941, "beta": 92.08}, "sites": [["Cs", "2a", 0, 0, 0], ["Rb", "2c", 0, 0, 0.5], ["Fe", "4i", 0.4526, 0, 0.7416], ["Cl", "4i", 0.3328, 0, 0.5679], ["Cl", "4i", 0.3425, 0, 0.9135], ["Cl", "8j", 0.0851, 0.2521, 0.7433]], "relaxed_in": "r²SCAN+U+rVV10 (U = 2.5 eV on Fe)", "starting_structure": "a calculated one from the Alexandria database"}, "ground_state": {"method": "r²SCAN+U+rVV10", "program": "dft", "energy_above_hull_meV_per_atom": 33, "magnetic_order": "antiferromagnetic"}, "notes_on_the_results": {"notes": ["They are fitted to E = −Σ J e·e over pairs of unit vectors, so a positive J favours parallel spins. There are 8 couplings, out to 9.1 Å, which take in those of longer bonds. The fit has no separate term for 2 bonds within that reach, the shortest at 8.80 Å, so their couplings are either missing or taken in by others. The fit misses the energies by 0.00 meV per spin, where those energies span 3.4 meV per spin.", "All of one atom's couplings add up to: Fe +2.82 meV. In such a sum each counts as positive where it favours this order. In the model, parallel spins lie 1.7 meV per spin above this order, with the structure held.", "Cooled in UppASD, the model ends in a spiral or canted state, 0.02 meV per spin below this order. That gain is 1.5% of the cooled state's energy. In that state the Fe–Fe pairs at 6.14 Å that are opposed in this order have a mean cosine of +0.05, and the Fe–Fe pairs at 6.14 Å that are parallel in this order have a mean cosine of +0.12.", "In a classical Monte Carlo (UppASD) the cooled state orders at 5.2 K, against 11 K in mean field. Since that state isn't the collinear order that was calculated, neither of its temperatures is given as a value.", "The remaining notes are on the crystal's structure and ground state.", "The crystal's relaxation moved far from the starting structure."]}, "run_times": {"this_property": ["r²SCAN+U+rVV10 single point, 17 runs (24 atoms, spin-polarised): from 9 s to 29 s (both of those: 16 k-points) on 16 vCPUs, summing to 4.3 min.", "r²SCAN+U+rVV10 single point, 2 runs (12 atoms, 30 k-points, spin-polarised): 24 to 34 s each on 4 vCPUs (Intel Xeon).", "UppASD, classical Heisenberg Monte Carlo temperature scan with the model's ground state (4 spins and 32 couplings per cell, supercells of some thousands of spins): 46 s on 16 vCPUs (Intel Xeon).", "Together these used 84 vCPU-minutes."]}}